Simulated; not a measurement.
{"formula": "Y3MgPd2CuAl2", "space_group": "Amm2", "property": "orbital make-up of the electronic states", "method": {"name": "r²SCAN, with Löwdin's projections of the states", "program": "our DFT code", "known_error": "In our tests on 61 crystals, our DFT code and VASP agreed within 0.05 eV on a centre and 1 point on a share nine times in ten, but another choice of orbitals often changes a share by 10 to 60% of itself, and typically moves a centre by 0.1 eV, or by 0.3 for an early metal's d and 0.7 for a metal's p."}, "notes": ["Our DFT code projects the states on free atoms' orbitals, made orthogonal by Löwdin's method, and our own script averages over energy, so counts and shares are approximate.", "A shell's centre is the mean energy of the middle 80% of its filled states, over all its element's atoms, and its marks are the means around their 10% and 90% points. Its count includes its share of the bonds, so a formally empty shell has one too.", "Energies are from the Fermi level, and states are counted down to −12 eV, or −17 for Y 4d and Al 3p. A shell may have gaps between its marks, so its centre is a mean and needn't be a level. Weight in a distant band can pull a mark far out, and the centre too.", "Densities of states are of both spins, and are converged to about 5%, except beside narrow peaks and in dips. Those at the Fermi level are averaged over about 0.1 eV, so beside a steep edge they take in its tail.", "The rest of the states lies in shells that aren't named, such as most elements' outer s, or in no orbital, as between the atoms. Most metals' empty p shells aren't projected on, so their neighbours' counts and shares take in part of that weight.", "The d shell of Y is wide enough to take in part of the neighbours' states, so its weight in the filled states and at the Fermi level can be too high."], "values": {"filled_shells": {"Y 4d": {"electrons_per_atom": 2.1, "centre_eV": -2.2, "lower_mark_eV": -4.7, "upper_mark_eV": -0.3}, "Pd 4d": {"electrons_per_atom": 9.3, "centre_eV": -3.59, "lower_mark_eV": -4.2, "upper_mark_eV": -2.7}, "Cu 3d": {"electrons_per_atom": 9.7, "centre_eV": -3.47, "lower_mark_eV": -4.0, "upper_mark_eV": -2.9}, "Al 3p": {"electrons_per_atom": 2.5, "centre_eV": -2.48, "lower_mark_eV": -5.3, "upper_mark_eV": -0.4}}, "states_at_the_fermi_level_per_eV_per_atom": 0.63, "mean_states_per_eV_per_atom_in_ranges_from_the_fermi_level": {"−1.5 to 0 eV": 0.5, "−0.3 to 0 eV": 0.57, "0 to 0.3 eV": 0.61, "0 to 1.5 eV": 0.52}, "shares_at_the_fermi_level_percent": {"Y 4d": 48, "Al 3p": 22, "Pd 4d": 6, "Cu 3d": 2, "the rest": 23}, "states_at_the_fermi_level_per_eV_per_atom_of_its_element": {"Y 4d": 0.91, "Pd 4d": 0.16, "Cu 3d": 0.099, "Al 3p": 0.62}}, "structure": {"cell": {"a": 3.926, "b": 12.54, "c": 7.377}, "sites": [["Y", "2a", 0, 0, 0], ["Y", "4d", 0, 0.2105, 0.3891], ["Mg", "2b", 0.5, 0, 0.3575], ["Pd", "4e", 0.5, 0.1714, 0.091], ["Cu", "2a", 0, 0, 0.6082], ["Al", "4e", 0.5, 0.1166, 0.7135]], "relaxed_in": "r²SCAN", "starting_structure": "a calculated one from the Open Quantum Materials Database"}, "ground_state": {"method": "r²SCAN", "program": "our DFT code", "energy_above_hull_meV_per_atom": 6, "magnetic_order": "none"}, "notes_on_the_results": {"notes": ["Within 1.5 eV of the Fermi level the density of states, per eV and atom and averaged over about 0.1 eV, is highest (0.80) at the upper end of that range. Within 1.5 eV of the Fermi level it is lowest (0.23) at −1.45 eV."]}, "run_times": {"this_property": ["Our DFT code, r²SCAN single point with density of states (9 atoms, 324 k-points, 2,057-point k-mesh for the density of states): 40 s on 16 vCPUs (AMD EPYC)."]}}